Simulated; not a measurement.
{"formula": "Ag3NbSe2S2", "space_group": "Cmm2", "property": "point defect", "of": {"defect": "Se vacancy"}, "method": {"name": "DD-RSH-CAM supercell at one k-point, with the atoms held where r²SCAN+rVV10 left them after a search in PBEsol, and corrected for its size", "program": "VASP 6.6.1, with our DFT code for the band gap and the permittivities, and pydefect 0.10.1 for the correction", "known_error": "Seven anion vacancies' levels were 0.2 eV from measured ones on average."}, "notes": ["Charges from +2 to −2 were calculated, in a supercell of 48 atoms whose images lie 10.7 Å apart. There, at one mean-value k-point, away from Γ, VASP relaxed eleven defect structures with PBEsol, and then, with r²SCAN+rVV10, the best at each charge that the defect held. A relaxation stops, often at its first step in the second functional, once it is predicted to gain under 4 meV more in the first or 8 meV in the second, and that gain is counted. One that runs out of steps may have up to 50 meV left. The size correction (after Kumagai and Oba) uses a static permittivity of 5.5 to 5.7 by axis.", "VASP then ran DD-RSH-CAM on four of the defect's structures and on the perfect cell, with the atoms held. Those are the states that were stable in r²SCAN or might become so, and the hybrid hasn't tested any other charge. The valence-band top is the perfect cell's highest level, moved by r²SCAN's step from its k-point to the true top, and the gap of 3.0 eV is DD-RSH-CAM's by our DFT code. DD-RSH-CAM's share of exact exchange falls from 100% at short range to 19% at long range, which is the inverse of the crystal's electronic permittivity, and is half way between at 0.4 Å. Where a band edge is made of d levels whose shell isn't full, DD-RSH-CAM's gap can be far too wide: by 1 to 3 eV in the monoxides from MnO to NiO (Liu et al., 2020, J. Phys.: Condens. Matter 32, 015502). In our tests it is 0.7 eV too wide in TiO₂, whose shell is empty, and in LiCoO₂, whose cobalt has no moment, it is 6.5 eV where HSE06 gives 4.2.", "Only the nearest neighbours are listed, so longer bonds may be left out.", "The remaining notes are on the crystal's structure and ground state.", "r²SCAN+rVV10 puts Cu's and Ag's filled d levels too high, so such a compound's gap is typically 0.6 to 1.1 eV too narrow, and can close."], "caution": "Some of these results are doubtful; see the notes after them.", "values": {"host_band_gap_eV": 2.98, "stable_charges": [1, 0, -1], "transition_levels": [{"charges": "+1/0", "above_valence_band_eV": 0.05, "below_conduction_band_eV": 2.93}, {"charges": "0/-1", "above_valence_band_eV": 2.73, "below_conduction_band_eV": 0.25}]}, "structure": {"cell": {"a": 8.347, "b": 8.773, "c": 6.051}, "sites": [["Ag", "2a", 0, 0, 0], ["Ag", "4c", 0.25, 0.25, 0.4981], ["Nb", "2a", 0, 0, 0.4995], ["Se", "4d", 0.2452, 0, 0.7348], ["S", "4e", 0, 0.2163, 0.2748]], "relaxed_in": "r²SCAN+rVV10", "starting_structure": "a calculated one from the Open Quantum Materials Database"}, "ground_state": {"method": "r²SCAN+rVV10", "program": "our DFT code", "energy_above_hull_meV_per_atom": 60, "magnetic_order": "none"}, "notes_on_the_results": {"notes": ["As the Fermi level rises through the gap, the defect's charge goes from +1 to 0, then −1. (+1/0) lies 0.05 eV above the valence-band top and 2.93 eV below the conduction-band bottom. (0/−1) lies 2.73 eV above the valence-band top and 0.25 eV below the conduction-band bottom.", "Counting from the valence-band top, the study from r²SCAN+rVV10's energies, in HSE06's gap of 2.3 eV, has (0/−1) at 2.08 eV. That puts (0/−1) 0.20 eV below HSE06's conduction-band bottom.", "At a charge of +1, with one unpaired electron and 80% of the atoms' spin on one Nb, its nearest Nb (at first 2.49 Å away) moves about 0.2 Å outwards, and its 3 nearest Ag (at first 2.61 Å away) move about 0.3 Å outwards. At a charge of 0, its nearest Nb (at first 2.49 Å away) moves about 0.15 Å outwards, and its 3 nearest Ag (at first 2.61 Å away) move about 0.85 Å inwards. At a charge of −1, with one unpaired electron and 69% of the atoms' spin on one Nb, one Ag atom nearby moves 1.0 Å towards the site, and then has 2 S at 2.69 to 2.77 Å, 2 Ag at 2.82 to 2.95 Å, 1 Nb at 2.86 Å and 1 Se at 2.97 Å, while 2 other Ag atoms move 0.8 Å towards the site.", "At a charge of 0, DD-RSH-CAM leaves a force of 0.8 eV/Å, net of any in the perfect cell, on an atom, so that state might gain up to some tenths of an eV by relaxing.", "The level (+1/0) lies so near the valence-band top that the charge +1 may not be stable."]}, "run_times": {"this_property": ["Our DFT code, r²SCAN DFPT permittivity and Born charges with their ground state (8 atoms, 105 k-points, further k-points of its own for the field's response): 22 s on 16 vCPUs (AMD EPYC).", "Our DFT code, RPA@r²SCAN dielectric matrix at one q-point with its ground state (8 atoms, 2 k-points, 924 empty bands, 150 eV screening cutoff): 9 s on 16 vCPUs (AMD EPYC).", "Our DFT code, DD-RSH-CAM single point (8 atoms, 54 k-points): 78 s on 16 vCPUs (Intel Xeon).", "Our DFT code, DD-RSH-CAM's screened stand-in single point with band energies (8 atoms, 54 k-points, bands at 4 k-points): 62 s on 16 vCPUs (AMD EPYC).", "Our DFT code, r²SCAN single point, 2 runs (8 atoms): 8 s (48 k-points) and 15 s (180 k-points) on 4 vCPUs (AMD EPYC).", "Our DFT code, r²SCAN single point with band energies, 3 runs (8 atoms, 48 k-points): from 15 s (bands at 7 k-points) to 20 s (bands at 70 k-points) on 4 vCPUs (AMD EPYC), summing to 52 s.", "Our DFT code, HSE06 single point with band energies (8 atoms, 54 k-points, bands at 4 k-points): 70 s on 16 vCPUs (AMD EPYC).", "Our DFT code, r²SCAN single point with band energies (8 atoms, 108 k-points, bands at 4 k-points): 11 s on 4 vCPUs (AMD EPYC).", "Our DFT code, r²SCAN DFPT Γ-point phonons, permittivity and Born charges with their ground state (8 atoms, 105 k-points, further k-points of its own for the field's response): 35 s on 16 vCPUs (AMD EPYC).", "pydefect, finite-size charge corrections, 16 runs: 2 to 3 s each on 4 vCPUs (AMD EPYC), summing to 33 s.", "Its runs, timed or not, include those on the perfect crystal, and the semilocal search for the defect's structures."]}}